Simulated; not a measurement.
{"formula": "ThSe2Cl2", "space_group": "C2/m", "property": "spin–orbit splittings at the band edges", "method": {"name": "r²SCAN with spin–orbit coupling", "program": "dft", "known_error": "In our tests on 11 semiconductors with no atom heavier than tellurium, r²SCAN's split-off energies were typically 5% under the measured ones (in Carrier and Wei, arXiv:cond-mat/0403409), while its gaps are usually too narrow, and its spin splittings have had only one test against measurement (Sakano et al., arXiv:1205.3005)."}, "notes": ["The bands, and so the gap, were made self-consistent with spin–orbit coupling, with no atom moved.", "The crystal has an inversion, which with time reversal keeps every level twofold, so no band's spins are split.", "Coordinates of k are in the reciprocal axes of the conventional cell.", "The remaining notes are on the crystal's structure and ground state.", "The gap in r²SCAN+rVV10 is typically 20 to 30% too narrow, by our tests."], "caution": "The crystal's structure or ground state is in some doubt; see the notes after the results.", "structure": {"cell": {"a": 6.933, "b": 13.336, "c": 6.804, "beta": 110.84}, "sites": [["Th", "4g", 0, 0.1477, 0], ["Se", "4i", 0.1476, 0, 0.3514], ["Se", "4i", 0.3442, 0, 0.1292], ["Cl", "8j", 0.2759, 0.2875, 0.2512]], "relaxed_in": "r²SCAN+rVV10", "starting_structure": "a calculated one from the Open Quantum Materials Database"}, "values": {"r²SCAN_gap_without_the_coupling_eV": 1.3, "r²SCAN_gap_with_the_coupling_eV": 1.28, "valence_top_at": "near k = (0.19, 0.75, −0.19)", "conduction_bottom_at": "near k = (0.5, 0, −0.5)", "valence_spin_splitting_meV": 0, "valence_spin_splitting_coefficient_α_eV_Å": 0, "conduction_spin_splitting_meV": 0, "conduction_spin_splitting_coefficient_α_eV_Å": 0}, "ground_state": {"method": "r²SCAN+rVV10", "program": "dft", "energy_above_hull_meV_per_atom": 31, "magnetic_order": "none"}, "notes_on_the_results": {"notes": ["Without the coupling, neither edge is a threefold level that lies clear of the other bands, so no split-off energy is given.", "The remaining notes are on the crystal's structure and ground state.", "The crystal's relaxation moved far from the starting structure."]}, "run_times": {"this_property": ["r²SCAN single point, 2 runs (10 atoms): 7 s (36 k-points) and 16 s (135 k-points) on 4 vCPUs (AMD EPYC).", "r²SCAN single point with band energies (10 atoms, 36 k-points, bands at 81 k-points): 7 s on 16 vCPUs (AMD EPYC).", "r²SCAN single point with band energies, 2 runs (10 atoms, 36 k-points): 13 s (bands at 46 k-points) and 18 s (bands at 60 k-points) on 4 vCPUs (AMD EPYC).", "r²SCAN+SOC single point with band energies (10 atoms, 36 k-points, with a search for the band edges over many further k-points): 22 s on 16 vCPUs (Intel Xeon).", "Together these used 11 vCPU-minutes."]}}